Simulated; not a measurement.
{"formula": "Ba2VSe4", "space_group": "P2_1/m", "property": "dielectric response", "method": {"name": "r²SCAN+U+rVV10 (U = 1 eV on V) finite displacements for the vibrations and the Born charges, by forces and Berry phases, and HSE06 perturbation theory for the electronic permittivity, at 0 K, in its magnetic order and averaged over that order's domains", "program": "dft", "known_error": "In our tests of this method on magnetic insulators in which HSE06 gave a value, most of them with a U, the electronic permittivity was typically 5% from the measured one (12 crystals, whose mean errors reached 10%), and the static one typically 7% (15, many measured at room temperature, whose mean errors reached 21%)."}, "notes": ["Perturbation theory here doesn't take r²SCAN with spin, so the electronic permittivity is HSE06's, on the same structure.", "The indices and the reflectance, at normal incidence, hold well below the gap and above the vibrations, and the polarisability is by Clausius and Mossotti's relation. A single permittivity is a mean over directions, and the single index and the reflectance follow from the mean electronic permittivity. The principal indices are listed lowest first, and the birefringence is their spread.", "Tensors have x along a and y in the plane of a and b, and a Born tensor is that of the atom at its site's listed position, with a row for each direction of the field. An element's sites are numbered in the structure's order.", "The listed frequencies are harmonic, at Γ and transverse, with each degenerate set given once. Stability away from Γ wasn't calculated.", "The remaining notes are on the crystal's structure and ground state.", "r²SCAN+rVV10 can choose the wrong magnetic order, or give one to a crystal that really has none."], "caution": "Some of these results are doubtful; see the notes after them.", "values": {"static_permittivity": 12.3, "electronic_permittivity": 6.03, "ionic_permittivity": 6.25, "refractive_index": 2.45, "principal_refractive_indices": [2.332, 2.417, 2.607], "birefringence": 0.275, "reflectance_below_the_gap": 0.177, "electronic_polarisability_Å3_per_formula_unit": 31.6, "static_permittivity_tensor": [[10.4, 0, -0.2], [0, 15.5, 0], [-0.2, 0, 10.9]], "electronic_permittivity_tensor": [[5.58, 0, -0.19], [0, 6.8, 0], [-0.19, 0, 5.7]], "born_charges_e": [{"site": "Ba1", "mean": 2.93, "tensor": [[2.57, 0, 0.1], [0, 2.62, 0], [-0.2, 0, 3.61]]}, {"site": "Ba2", "mean": 2.31, "tensor": [[2.74, 0, -0.25], [0, 2.35, 0], [-0.01, 0, 1.85]]}, {"site": "V", "mean": 2.7, "tensor": [[1.86, 0, -0.55], [0, 3.79, 0], [-0.48, 0, 2.44]]}, {"site": "Se1", "mean": -1.99, "tensor": [[-1.51, 0, -0.17], [0, -1.68, 0], [-0.51, 0, -2.79]]}, {"site": "Se2", "mean": -2.15, "tensor": [[-2.76, 0, 0.95], [0, -1.58, 0], [1.23, 0, -2.1]]}, {"site": "Se3", "mean": -1.9, "tensor": [[-1.44, 0.19, -0.04], [0.7, -2.75, 0.21], [-0.01, 0.08, -1.5]]}], "infrared_active_frequencies_cm-1": [55, 59, 67, 73, 86, 90, 91, 100, 104, 106, 107, 119, 128, 154, 226, 309, 334, 372], "permittivity_that_each_adds": [1.43, 0.1, 0.45, 0.0, 0.05, 0.01, 0.37, 0.71, 0.83, 0.62, 0.79, 0.07, 0.09, 0.04, 0.03, 0.37, 0.21, 0.07], "other_optical_frequencies_cm-1": [51, 54, 59, 63, 72, 73, 80, 81, 87, 95, 97, 99, 104, 112, 121, 128, 152, 227, 314, 330, 370], "highest_polar_longitudinal_frequency_cm-1": 379}, "structure": {"cell": {"a": 6.949, "b": 6.888, "c": 9.328, "beta": 109.42}, "sites": [["Ba", "2e", 0.1964, 0.25, 0.4156], ["Ba", "2e", 0.2907, 0.25, 0.9617], ["V", "2e", 0.7013, 0.25, 0.7863], ["Se", "2e", 0.862, 0.25, 0.0511], ["Se", "2e", 0.9182, 0.25, 0.6407], ["Se", "4f", 0.477, 0.5083, 0.7203]], "relaxed_in": "r²SCAN+rVV10", "starting_structure": "a calculated one from the Alexandria database"}, "ground_state": {"method": "r²SCAN+rVV10", "program": "dft", "energy_above_hull_meV_per_atom": 3, "magnetic_order": "ferromagnetic", "kind_of_order_is_decided_in_this_method": false}, "notes_on_the_results": {"notes": ["In r²SCAN+rVV10 the gap is under 0.3 eV, so the crystal was relaxed again in r²SCAN+U+rVV10, with a U of 1 eV on V. These results are for that crystal, and the structure that is given is the one from which it began. The new cell is 0.5% larger, and its gap on the k-mesh is 0.37 eV.", "Of the 6.25 that the ions add to the mean permittivity, 1.43 comes from the vibration at 55 cm⁻¹ (kinetic energy 76% Se and 23% Ba), 0.83 from that at 104 cm⁻¹ (48% Se and 46% Ba) and 0.79 from that at 107 cm⁻¹ (43% Se, 42% Ba and 15% V). The polar vibrations' mean frequency, weighted by what each adds and taken over inverse squares, is 81 cm⁻¹.", "The lowest optical vibration's kinetic energy is 60% Ba and 37% Se, and the highest one's 74% V and 26% Se.", "Where the gap without exact exchange is narrow or closed, as it is here, HSE06's electronic permittivity can be far off.", "The structure's symmetry forbids piezoelectricity.", "For comparison, the crystal was relaxed again and calculated wholly in PBEsol, with a U of 2.4 eV on V, without dispersion forces. Against the new cell's, its volume there is 3.2% smaller. Its gap on the k-mesh is then 0.35 eV. That gives a mean electronic permittivity of 7.89 and a static one of 14.7, with the lowest vibration at 43 cm⁻¹. That relaxation, and any run in PBEsol with phonons or Berry phases, count in this record's times, but not in its values.", "The remaining notes are on the crystal's structure and ground state.", "The magnetic order is undecided, since an order that lay near or below parallel spins in rougher runs has no final run on this structure.", "A distortion to a lower symmetry shifts atoms by up to 0.01 Å, which is averaged out in the structure that is given.", "Calculated moments can open a gap as narrow as this crystal's in one that is really a metal, as r²SCAN's do in TaSe₂, though a real gap may also be wider."]}, "run_times": {"this_property": ["r²SCAN+U+rVV10 single point, 4 runs (spin-polarised): from 20 s (28 atoms, 12 k-points) to 1.9 min (28 atoms, 64 k-points) on 16 vCPUs (Intel Xeon), summing to 3.0 min.", "r²SCAN+U+rVV10 search for the lowest filling of the orbitals (28 atoms, 4 k-points, spin-polarised, light settings): 4.7 min on 16 vCPUs (Intel Xeon).", "r²SCAN+U+rVV10 relaxation, 2 runs (28 atoms, spin-polarised): 64 s (60 k-points, 2 steps) and 1.9 min (36 k-points, 6 steps) on 16 vCPUs.", "r²SCAN+U+rVV10 single point with band energies, 2 runs (14 atoms, 96 k-points, spin-polarised): 38 s (bands at 23 k-points) and 84 s (bands at 191 k-points) on 16 vCPUs (Intel Xeon).", "r²SCAN+U+rVV10 finite-difference Γ-point phonons with their ground state (14 atoms, 96 k-points, spin-polarised): 35 min on 16 vCPUs (Intel Xeon).", "r²SCAN+U+rVV10 single point with Berry-phase polarisation, 43 runs (14 atoms, 144 k-points, spin-polarised): 52 s to 4.0 min each on 16 vCPUs, summing to 76 min.", "HSE06 single point (14 atoms, 24 k-points, spin-polarised): 39 min on 16 vCPUs (Intel Xeon).", "HSE06 DFPT permittivity and Born charges with their ground state (14 atoms, 24 k-points, further k-points of its own for the field's response, spin-polarised): 35 min on 32 vCPUs (Intel Xeon).", "PBEsol+U single point, 4 runs (spin-polarised): from 18 s (28 atoms, 12 k-points) to 58 s (28 atoms, 64 k-points) on 16 vCPUs (Intel Xeon), summing to 2.2 min.", "PBEsol+U search for the lowest filling of the orbitals (28 atoms, 4 k-points, spin-polarised, light settings): 12 min on 16 vCPUs (Intel Xeon).", "PBEsol+U relaxation, 2 runs (28 atoms, spin-polarised): 38 s (60 k-points, 2 steps) and 2.5 min (36 k-points, 7 steps) on 16 vCPUs (Intel Xeon).", "PBEsol+U single point with band energies, 3 runs (14 atoms, 96 k-points, spin-polarised): from 25 s (bands at 23 k-points) to 76 s (bands at 192 k-points) on 16 vCPUs (Intel Xeon), summing to 2.4 min.", "PBEsol+U DFPT Γ-point phonons, permittivity and Born charges with their ground state (14 atoms, 96 k-points, further k-points of its own for the field's response, spin-polarised): 22 min on 16 vCPUs (Intel Xeon).", "Together these used 73 vCPU-hours."]}}